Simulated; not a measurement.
{"material": "amorphous Zr₄₀Al₃₄Hf₂₆ oxide", "family": "amorphous high-κ oxides", "design": {"base": "Zr", "second": "Hf", "second_percent": 26, "third": "Al", "third_percent": 34, "fourth": null, "fourth_percent": 0, "nitrogen": 0}, "nominal_atomic_percent": {"Al": 12.01, "Hf": 9.19, "O": 64.66, "Zr": 14.13}, "method": "One cell of this glass, which learned potentials quenched from the melt and DFT then relaxed. One cell's values scatter about the glass's. Springs kept the hot anions from pairing. So fast a quench leaves more disorder than a real glass has, and the composition may really crystallise or unmix. VASP then calculated the cells in r²SCAN+rVV10 at one k-point, without spin. A cell counts as relaxed if no force is over 0.15 eV/Å. A learned potential proposes how the ions follow a strain or a field, and directions in which it slides are pinned. That can leave one cell's modulus a fifth too high. The moduli are Voigt's averages, an upper bound. Neighbours are counted within 1.32 times the cation's usual distance to its three nearest anions, and their means are over the cations. The mean bond length averages each kind of bond's median. The formation energy is from the elements' crystals and molecules, whose runs had their own cutoff and k-meshes, with no correction. The electrons' responses are plain r²SCAN's. The spectrum is of independent electrons on a finer mesh, with the empty bands raised by HSE06's shift. Tauc's line is fitted where α is 30,000 to 200,000 per cm, and no gap is given where it ends well below the cells' lowest transitions. The index is at 633 nm, from ε∞ in a finite field, with that spectrum's dispersion.", "check_against_measurements": {"summary": "Against measurements on dense films and bulk glasses of oxides and oxynitrides, this method's mean error, and its root-mean-square error in a change, were: density 1% low and 5% (45 cases); Young's modulus 18% low and 21% (29 cases); index 1% high and 3% (34 cases); dielectric constant κ 3% low and 37% (76 cases); Tauc gap 13% low and 23% (31 cases, and 1 with no value). Over amorphous materials of all sorts, they were 1% high and 2% for 50 bond lengths, and 1% high and 13% for 53 coordination numbers. No formation energy or thermal conductivity was compared.", "properties": {"density": {"bar": "met", "least_change_taken_as_resolved": "12%"}, "Young's modulus": {"bar": "missed, with an error in a change of 21% (23% among films), against a bar of 11% and 64% for predicting no change", "least_change_taken_as_resolved": "26%"}, "refractive index": {"bar": "missed, with an error in a change of 4.1% among films, against a bar of 3.5% and 19% for predicting no change", "least_change_taken_as_resolved": "7%"}, "dielectric constant κ": {"bar": "missed, with an error in a change of 37% (45% among films), against a bar of 15% and 90% for predicting no change", "least_change_taken_as_resolved": "57%"}, "Tauc gap": {"bar": "missed, with an error in a change of 23%, against a bar of 9% and 39% for predicting no change", "least_change_taken_as_resolved": "26%"}, "mean bond length": {"bar": "missed, with an error in a change of 2.7% among films, against a bar of 2% and 22% for predicting no change", "least_change_taken_as_resolved": "4%"}, "mean coordination number": {"bar": "missed, with an error in a change of 13% (15% among films), against a bar of 10% and 69% for predicting no change", "least_change_taken_as_resolved": "17%"}}}, "known_limit": "In the comparison with measurements, five of nine films with much La or Zr had a calculated κ of 1.6 to 1.8 times the measured one, though two of LaLuO₃ had a third too little. So a rise in κ that comes from adding either may not be real.", "atoms_in_the_cell": {"Al": 12, "Hf": 9, "O": 64, "Zr": 14}, "density_g_per_cm3": 6.045, "youngs_modulus_gpa": 134.493, "mean_coordination": 5.943, "mean_bond_length_angstrom": 2.035, "formation_energy_ev_per_atom": -3.549, "static_dielectric_constant": 21.073, "refractive_index": 2.03, "tauc_gap_ev": 5.473, "bulk_modulus_gpa": 122.794, "shear_modulus_gpa": 51.043, "electronic_dielectric_constant": 4.007, "hse06_gap_between_levels_at_gamma_ev": 5.343, "failures": [], "structure_from_the_learned_potential": {"cubic_cell_side_angstrom": 10.519, "positions_angstrom": {"Al": [[0.423, 6.071, 2.063], [9.224, 6.516, 5.626], [4.143, 7.918, 8.714], [1.771, 9.596, 6.7], [0.838, 8.373, 4.007], [6.185, 7.171, 4.744], [7.371, 0.734, 1.141], [8.262, 7.458, 3.14], [8.366, 6.313, 0.523], [8.756, 9.344, 10.368], [6.821, 0.849, 4.246], [1.479, 6.751, 6.79]], "Hf": [[6.799, 1.6, 7.22], [2.972, 2.087, 8.09], [5.336, 10.493, 9.59], [7.33, 4.235, 5.178], [4.262, 2.831, 4.562], [8.729, 3.19, 2.373], [10.457, 1.404, 4.657], [4.307, 2.536, 0.645], [3.066, 0.097, 3.375]], "O": [[1.382, 8.95, 0.54], [5.193, 4.508, 5.136], [9.002, 3.118, 4.482], [0.167, 4.433, 2.567], [4.917, 0.815, 7.565], [3.052, 5.907, 6.514], [8.538, 7.718, 6.826], [6.594, 1.744, 9.189], [2.89, 10.311, 5.448], [1.607, 7.052, 2.978], [7.051, 6.821, 1.653], [3.6, 8.851, 2.659], [3.923, 5.987, 1.042], [9.467, 6.982, 1.944], [0.334, 5.81, 5.804], [4.342, 8.826, 10.288], [6.341, 6.218, 6.34], [5.025, 6.385, 8.509], [8.656, 5.029, 6.569], [10.087, 9.819, 9.337], [7.504, 5.693, 9.473], [7.926, 6.155, 4.376], [2.72, 4.57, 3.963], [5.095, 6.394, 3.509], [7.341, 1.485, 2.716], [5.513, 0.906, 0.931], [2.667, 7.125, 9.394], [0.776, 5.812, 8.33], [6.447, 2.328, 5.236], [7.152, 9.927, 10.373], [0.161, 10.167, 5.863], [6.551, 3.665, 7.42], [1.433, 3.362, 8.498], [4.701, 7.949, 5.329], [8.69, 0.46, 4.466], [4.895, 0.741, 4.147], [8.29, 2.162, 0.575], [7.192, 8.525, 4.1], [1.669, 0.559, 7.816], [9.099, 10.146, 1.384], [7.027, 4.174, 3.067], [5.827, 3.845, 0.408], [3.668, 1.219, 9.745], [8.559, 0.543, 7.412], [0.428, 1.582, 10.272], [8.996, 7.636, 9.973], [9.181, 3.082, 8.473], [6.683, 10.385, 5.852], [9.692, 7.955, 4.438], [5.885, 8.799, 8.156], [2.223, 1.989, 4.219], [3.68, 3.016, 6.488], [0.88, 8.253, 7.575], [3.912, 3.883, 8.951], [0.215, 2.373, 6.404], [1.895, 7.917, 5.355], [2.514, 1.185, 1.744], [3.36, 8.997, 7.555], [2.43, 3.642, 0.674], [4.26, 3.165, 2.556], [1.048, 6.198, 0.439], [1.03, 9.993, 3.317], [8.629, 4.587, 0.824], [0.01, 1.906, 2.611]], "Zr": [[0.59, 7.839, 9.498], [3.081, 7.803, 1.06], [8.687, 9.559, 5.869], [2.285, 4.994, 9.689], [4.774, 4.803, 7.185], [5.71, 5.318, 1.894], [1.828, 3.234, 2.586], [10.336, 1.219, 8.418], [0.543, 0.3, 1.185], [4.692, 9.729, 6.162], [7.591, 3.547, 9.746], [3.243, 6.436, 4.456], [10.406, 4.189, 7.199], [6.99, 7.028, 8.064]]}}, "structure_relaxed_by_dft": {"cubic_cell_side_angstrom": 10.514, "positions_angstrom": {"Al": [[0.354, 6.078, 2.044], [9.165, 6.541, 5.598], [4.122, 7.922, 8.735], [1.805, 9.629, 6.738], [0.745, 8.404, 4.004], [6.146, 7.197, 4.694], [7.404, 0.68, 1.163], [8.176, 7.493, 3.091], [8.311, 6.294, 0.498], [8.787, 9.331, 10.334], [6.912, 0.674, 4.256], [1.487, 6.766, 6.729]], "Hf": [[6.828, 1.627, 7.226], [3.016, 2.138, 8.069], [5.368, 10.487, 9.574], [7.353, 4.197, 5.098], [4.403, 2.661, 4.61], [8.773, 3.167, 2.324], [10.47, 1.436, 4.67], [4.287, 2.369, 0.824], [3.077, 0.019, 3.452]], "O": [[1.38, 8.948, 0.543], [5.27, 4.388, 5.09], [9.027, 3.072, 4.46], [0.116, 4.426, 2.531], [4.921, 0.877, 7.53], [3.063, 5.967, 6.37], [8.501, 7.721, 6.828], [6.615, 1.695, 9.194], [2.936, 10.352, 5.506], [1.475, 7.133, 2.929], [6.971, 6.752, 1.608], [3.531, 8.7, 2.793], [3.862, 5.973, 1.049], [9.384, 6.971, 1.925], [0.286, 5.857, 5.793], [4.334, 8.838, 10.308], [6.278, 6.256, 6.304], [5.004, 6.412, 8.477], [8.62, 5.027, 6.513], [10.103, 9.817, 9.294], [7.446, 5.682, 9.454], [7.858, 6.2, 4.353], [2.583, 4.785, 3.808], [5.076, 6.334, 3.523], [7.402, 1.402, 2.749], [5.546, 0.807, 0.984], [2.658, 7.128, 9.42], [0.844, 5.797, 8.282], [6.516, 2.232, 5.205], [7.178, 9.896, 10.355], [0.237, 10.225, 5.91], [6.514, 3.653, 7.42], [1.38, 3.285, 8.551], [4.673, 7.995, 5.287], [8.754, 0.382, 4.527], [4.968, 0.599, 4.167], [8.262, 2.14, 0.576], [7.047, 8.57, 3.927], [1.712, 0.597, 7.861], [9.132, 10.113, 1.373], [7.086, 4.146, 3.019], [5.734, 3.757, 0.422], [3.746, 1.28, 9.729], [8.632, 0.639, 7.465], [0.424, 1.597, 10.369], [8.997, 7.612, 9.952], [9.158, 3.139, 8.488], [6.768, 10.324, 5.936], [9.609, 7.999, 4.45], [5.86, 8.832, 8.154], [2.305, 1.993, 4.207], [3.634, 3.047, 6.417], [0.892, 8.252, 7.559], [3.836, 4.003, 8.804], [0.249, 2.427, 6.402], [1.846, 7.997, 5.325], [2.647, 1.118, 1.785], [3.365, 9.006, 7.575], [2.483, 3.595, 0.715], [4.294, 3.22, 2.675], [0.986, 6.18, 0.418], [1.028, 10.025, 3.352], [8.619, 4.565, 0.773], [0.06, 1.904, 2.632]], "Zr": [[0.594, 7.825, 9.479], [3.069, 7.806, 1.051], [8.809, 9.61, 6.058], [2.273, 4.954, 9.734], [4.726, 4.85, 7.077], [5.643, 5.242, 1.905], [1.858, 3.309, 2.647], [10.403, 1.316, 8.487], [0.575, 0.285, 1.247], [4.752, 9.719, 6.204], [7.53, 3.543, 9.74], [3.185, 6.61, 4.312], [10.384, 4.229, 7.205], [6.944, 7.021, 8.051]]}}, "run_times": ["melt and quench on the learned potential PET-MAD-S 1.6 (with VASP's single points, to correct its pressure), 6 runs (99 to 102 atoms): 5,981 to 6,353 s each on 4 vCPUs (AMD EPYC).", "r²SCAN+rVV10 relaxation in VASP, 6 runs (99 to 102 atoms): 266 to 686 s each on 16 vCPUs (AMD EPYC, Intel Xeon).", "r²SCAN response to a field in VASP, 4 runs (99 atoms): 788 to 1,807 s each on 16 vCPUs (AMD EPYC, Intel Xeon).", "r²SCAN+rVV10 force constants in VASP, 4 runs (99 atoms): 469 to 781 s each on 16 vCPUs (AMD EPYC, Intel Xeon).", "r²SCAN+rVV10 elastic constants in VASP, 6 runs (99 to 102 atoms): 662 to 1,732 s each on 16 vCPUs (AMD EPYC, Intel Xeon).", "HSE06 levels in VASP, 4 runs (99 atoms): 210 to 241 s each on 16 vCPUs (AMD EPYC, Intel Xeon).", "r²SCAN optical spectrum in VASP, 4 runs (99 atoms): 498 to 777 s each on 16 vCPUs (Intel Xeon)."]}